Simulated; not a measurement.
{"formula": "KSi", "space_group": "P-43n", "property": "relaxed structure and formation energy", "method": {"name": "r²SCAN", "program": "dft", "known_error": "On alloys and other crystals with few anions or none in our tests, it missed measured formation enthalpies by 0.05 eV per atom and volumes by 1.5% on average. Its competing phases and elements may have used any of our builds. Put on one zero, their energies agreed within 0.13 meV per atom in nine of ten, but about one magnetic run in fifty ended in another state."}, "notes": ["A learned potential took the relaxation's first steps, and DFT finished it. No distortion of lower symmetry was looked for, except any that an order of spins or orbitals brings, so the crystal may be unstable against one.", "The hull is built from a list of measured and predicted phases of these elements, in the same method. Most of those were relaxed by a learned potential and then loosely by DFT, which in a few left the potential's cell as it was.", "A label such as K1 counts that element's sites, in the structure's order.", "The formation energy is relative to bcc K and diamond Si.", "The gap in r²SCAN is typically 20 to 30% too narrow, by our tests."], "structure": {"cell": {"a": 12.621}, "sites": [["K", "8e", 0.1663, 0.1663, 0.1663], ["K", "24i", 0.0658, 0.1407, 0.6634], ["Si", "8e", 0.4324, 0.4324, 0.4324], ["Si", "24i", 0.0623, 0.4269, 0.6831]], "relaxed_in": "r²SCAN", "before_relaxation": {"source": "a measured one from the Crystallography Open Database", "space_group": "P-43n", "cell": {"a": 12.62}, "sites": [["K", "8e", 0.1678, 0.1678, 0.1678], ["K", "24i", 0.0645, 0.1409, 0.6642], ["Si", "8e", 0.4323, 0.4323, 0.4323], ["Si", "24i", 0.062, 0.4263, 0.6831]]}}, "values": {"formation_energy_eV_per_atom": -0.142, "energy_above_hull_meV_per_atom": 0, "cohesive_energy_eV_per_atom": 2.9, "band_gap_eV": 1.6, "gap_is_direct": true, "least_direct_gap_eV": 1.6, "density_g_per_cm3": 1.78, "volume_Å3_per_atom": 31.41, "magnetic_order": "none", "dimensions_of_bonding": 3, "is_polar": false, "nearest_neighbours_Å": {"Si–Si": 2.41, "K–Si": 3.32}, "neighbours": {"K1": "6 Si (3 at 3.44 and 3 at 3.63 Å) and 6 K (3 at 3.65 and 3 at 4.17 Å)", "K2": "6 Si at 3.32 to 3.62 Å and 5 K at 3.65 to 4.18 Å", "Si1": "3 Si at 2.41 Å and 6 K (3 at 3.44 and 3 at 3.52 Å)", "Si2": "3 Si (2 at 2.41 and 1 at 2.42 Å) and 6 K at 3.32 to 3.63 Å"}, "lowest_mixture_of_other_formulas": [{"formula": "K4Si23", "space_group": "Pm-3n", "share_of_atoms": 0.587, "formation_energy_eV_per_atom": -0.031, "structure_is_from": "the Materials Project"}, {"formula": "K", "share_of_atoms": 0.413}], "energy_above_that_mixture_meV_per_atom": -124}, "measured": ["Measured at an unlisted temperature: a = 12.620 Å (Zeitschrift für Kristallographie - New Crystal Structures 220, 525, 2005; COD 8102921). The relaxed volume is the same. In the measured cell, the relaxed fractional coordinates put every atom within 0.04 Å of its measured place.", "Measured: volume 31.40 Å³/atom (293 K, diffraction)."], "notes_on_the_results": {"notes": ["Another structure of this formula, one built by analogy with a form of NaSi, in space group C2/c, lies 6 meV per atom above the crystal.", "The relaxed crystal is itself among the listed phases, one from the Materials Project, and the Materials Project or the COD lists a sample in its space group.", "No moments survive from a start with parallel spins.", "The band gap is direct, at X. The valence bands are as high at M, to within 0.01 eV."]}, "run_times": {"relaxation_and_ground_state": ["The learned potential PET-MAD, first guess at the structure, which DFT may not use (64 atoms): 17 s on 4 vCPUs (AMD EPYC).", "r²SCAN single point, 2 runs (64 atoms): 23 s (3×3×3 k-mesh) and 25 s (2×2×2 k-mesh, spin-polarised) on 16 vCPUs (AMD EPYC).", "r²SCAN relaxation (64 atoms, 2×2×2 k-mesh, 4 steps): 17 s on 16 vCPUs (AMD EPYC).", "r²SCAN single point with band energies, 2 runs (64 atoms, 2×2×2 k-mesh, bands at 8 k-points): 23 to 26 s each on 16 vCPUs (AMD EPYC).", "Together these used 32 vCPU-minutes."]}}